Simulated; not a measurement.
{"formula": "CrRhPt2", "space_group": "I4/mmm", "property": "relaxed structure and formation energy", "method": {"name": "r²SCAN", "program": "dft", "known_error": "On magnetic metals in our tests, it missed measured formation enthalpies by 0.08 eV per atom and volumes by 2% on average. Its competing phases and elements may have used any of our builds. Put on one zero, their energies agreed within 0.13 meV per atom in nine of ten, but about one magnetic run in fifty ended in another state."}, "notes": ["A learned potential took the relaxation's first steps, and DFT finished it. No distortion of lower symmetry was looked for, except any that an order of spins or orbitals brings, so the crystal may be unstable against one.", "The values with spin–orbit coupling rest on a further run, with no atom moved and the spins started along c. All the others leave it out.", "The hull is built from a list of measured and predicted phases of these elements, in the same method. Most of those were relaxed by a learned potential and then loosely by DFT, which in a few left the potential's cell as it was.", "In our tests the cohesive energies of 22 transition metals missed by 0.4 eV per atom on average, and a compound carries its elements' errors in proportion.", "The states at the Fermi level are averaged over about 0.1 eV.", "The formation energy is relative to antiferromagnetic bcc Cr, fcc Rh and fcc Pt.", "r²SCAN puts the magnetic metals Cr, Fe and Co too low in energy beside many of their compounds, so one that has been made can seem unstable, most of all where that element is among its competing phases. In our tests, the formation energies of CoSb, Co₂P, Zr₂Co, HfCo₂, FeGe, FeSi and Cr₃Si lay about 0.1 to 0.2 eV per atom above measured ones, but those of Pt's alloys with Cr or Fe (CrPt₃, FePt, FePt₃ and Fe₃Pt) lay about as far below.", "r²SCAN can give a metal moments that are too large, or that the real one lacks, and can choose the wrong order."], "caution": "Some of these results are doubtful; see the notes after them.", "values": {"formation_energy_eV_per_atom": -0.263, "energy_above_hull_meV_per_atom": 47, "cohesive_energy_eV_per_atom": 5.33, "band_gap_eV": 0.0, "states_at_fermi_level_per_eV_per_atom": 1.07, "unenhanced_sommerfeld_coefficient_mJ_per_K2_per_mol_of_atoms": 2.53, "density_g_per_cm3": 15.7, "volume_Å3_per_atom": 14.41, "magnetic_order": "antiferromagnetic", "kind_of_order_is_decided_in_this_method": true, "net_moment_μB_per_formula_unit": 0.0, "formation_energy_with_spin_orbit_eV_per_atom": -0.261, "band_gap_with_spin_orbit_eV": 0.0, "states_at_fermi_level_with_spin_orbit_per_eV_per_atom": 1.06, "dimensions_of_bonding": 3, "is_polar": false, "nearest_neighbours_Å": {"Cr–Rh": 2.71, "Pt–Pt": 2.71}, "neighbours": {"Cr": "4 Rh at 2.71 Å and 8 Pt at 2.74 Å [cuboctahedron]", "Rh": "4 Cr at 2.71 Å and 8 Pt at 2.74 Å [cuboctahedron]", "Pt": "4 Pt at 2.71 Å, 4 Cr at 2.74 Å and 4 Rh at 2.74 Å [cuboctahedron]"}, "shortest_distances_of_other_pairs_Å": {"Cr–Cr": 3.84, "Rh–Rh": 3.84}, "lowest_mixture_of_other_formulas": [{"formula": "CrPt2", "space_group": "I4/mmm", "share_of_atoms": 0.75, "formation_energy_eV_per_atom": -0.413, "structure_is_from": "our own calculations"}, {"formula": "Rh", "share_of_atoms": 0.25}], "energy_above_that_mixture_meV_per_atom": 47}, "structure": {"cell": {"a": 3.84, "c": 7.822}, "sites": [["Cr", "2a", 0, 0, 0], ["Rh", "2b", 0, 0, 0.5], ["Pt", "4d", 0, 0.5, 0.25]], "relaxed_in": "r²SCAN", "before_relaxation": {"source": "a calculated one from the Alexandria database", "space_group": "I4/mmm", "cell": {"a": 3.867, "c": 7.788}, "sites": [["Cr", "2a", 0, 0, 0], ["Rh", "2b", 0, 0, 0.5], ["Pt", "4d", 0, 0.5, 0.25]]}}, "notes_on_the_results": {"notes": ["Another structure of this formula, one from OQMD in space group P4/mmm, lies 25 meV per atom below the crystal. That structure has a formation energy of −0.288 eV per atom and 14.3 Å³ per atom, and is listed with 4 atoms in its primitive cell. On its own mesh of k-points, that structure's gap is zero in r²SCAN."]}, "run_times": {"relaxation_and_ground_state": ["The learned potential PET-OMat, first guess at the structure, which DFT may not use (4 atoms): 6 s on 4 vCPUs (AMD EPYC).", "r²SCAN single point, 2 runs (4 atoms, spin-polarised): 54 s (147 k-points) and 1.7 min (600 k-points, light settings) on 4 vCPUs (Intel Xeon).", "r²SCAN relaxation (4 atoms, 800 k-points, spin-polarised, 5 steps): 21 s on 4 vCPUs (Intel Xeon).", "r²SCAN relaxation, 3 runs (spin-polarised): from 8 s (4 atoms, 3,456 k-points, 5 steps) to 24 s (8 atoms, 810 k-points, 4 steps) on 16 vCPUs, summing to 41 s.", "r²SCAN single point, 6 runs: from 7 s (4 atoms, 600 k-points, light settings) to 56 s (8 atoms, 300 k-points, spin-polarised, light settings) on 4 vCPUs (Intel Xeon), summing to 2.3 min.", "r²SCAN single point with band energies (8 atoms, 810 k-points, bands at 175 k-points, spin-polarised): 13 s on 16 vCPUs (Intel Xeon).", "r²SCAN single point with density of states (8 atoms, 216 k-points, 1,728-point k-mesh for the density of states, spin-polarised): 24 s on 16 vCPUs (Intel Xeon).", "r²SCAN+SOC single point with density of states (8 atoms, 216 k-points, 1,728-point k-mesh for the density of states): 42 s on 16 vCPUs (Intel Xeon).", "Together these used 53 vCPU-minutes."]}}